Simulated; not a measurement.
{"formula": "SrAu2SnSe4", "space_group": "I222", "property": "spin–orbit splittings at the band edges", "method": {"name": "r²SCAN with spin–orbit coupling", "program": "dft", "known_error": "In our tests on 11 semiconductors with no atom heavier than tellurium, r²SCAN's split-off energies were typically 5% under the measured ones (in Carrier and Wei, arXiv:cond-mat/0403409), while its gaps are usually too narrow, and its spin splittings have had only one test against measurement (Sakano et al., arXiv:1205.3005)."}, "notes": ["The bands, and so the gap, were made self-consistent with spin–orbit coupling, with no atom moved.", "Coordinates of k are in the reciprocal axes of the conventional cell."], "caution": "The crystal's structure or ground state is in some doubt; see the notes after the results.", "values": {"r²SCAN_gap_without_the_coupling_eV": 0.95, "r²SCAN_gap_with_the_coupling_eV": 0.91, "valence_top_at": "near k = (0.05, 0.01, 1)", "conduction_bottom_at": "Γ", "valence_spin_splitting_meV": 17, "valence_spin_splitting_coefficient_α_eV_Å": 0.25, "conduction_spin_splitting_meV": 0, "conduction_spin_splitting_coefficient_α_eV_Å": 0.18}, "structure": {"cell": {"a": 6.806, "b": 7.849, "c": 8.288}, "sites": [["Sr", "2a", 0, 0, 0], ["Au", "4h", 0.5, 0.3105, 0], ["Sn", "2d", 0, 0.5, 0], ["Se", "8k", 0.2136, 0.3077, 0.1776]], "relaxed_in": "r²SCAN+rVV10", "starting_structure": "a calculated one, made by putting other elements into a structure from the Materials Project or the Crystallography Open Database and relaxing it with the learned potential PET-OMat"}, "ground_state": {"method": "r²SCAN+rVV10", "program": "dft", "energy_above_hull_meV_per_atom": 54, "magnetic_order": "none"}, "notes_on_the_results": {"notes": ["Without the coupling, neither edge is a threefold level that lies clear of the other bands, so no split-off energy is given.", "Spins at the valence edge: the band's two branches lie 17 meV apart. The edge lies 0.049 Å⁻¹ from the zone-boundary point k = (0, 0, 1), where time reversal makes them meet, and 5.5 meV higher than the band there. Near that point they part by 2αk, with a linear coefficient α of 0.25 eV Å along [0 0 1], 0.18 along [1 0 0], and 0.09 at right angles to both. The edge's offset is partly in a direction with less splitting, and parts the levels only as 0.034 Å⁻¹ would at the largest α. The spins point towards the point or away from it, in a radial pattern, one way where k lies along [0 0 1] and the other way where it lies across that. Their component along any one axis makes up at most 62% of their squared length, with each direction of k weighted by its splitting squared. Rashba's pattern makes up 0% of the spins' squared length, with the same weights.", "Spins at the conduction edge: the band's two branches lie within 1 meV of each other. Near Γ they part by 2αk, with a linear coefficient α of 0.18 eV Å along [1 0 0], 0.07 along [0 0 1], and next to nothing at right angles to both. The spins point towards the point or away from it, in a radial pattern, one way where k lies along [1 0 0] and the other way where it lies across that. Their component along any one axis makes up at most 85% of their squared length, with each direction of k weighted by its splitting squared. Rashba's pattern makes up 0% of the spins' squared length, with the same weights.", "The remaining notes are on the crystal's structure and ground state.", "At its size, the gap in r²SCAN+rVV10 is typically 20 to 40% too narrow, by our tests, and can be under half the real one."]}, "run_times": {"this_property": ["r²SCAN single point, 2 runs (8 atoms): 11 s (45 k-points) and 18 s (192 k-points) on 4 vCPUs (AMD EPYC).", "r²SCAN single point with band energies, 2 runs (8 atoms, 108 k-points): 18 s (bands at 8 k-points) and 38 s (bands at 95 k-points) on 4 vCPUs (AMD EPYC).", "r²SCAN+SOC single point with band energies (8 atoms, 4×4×4 k-mesh, with a search for the band edges over many further k-points): 35 s on 16 vCPUs (AMD EPYC).", "Together these used 15 vCPU-minutes."]}}